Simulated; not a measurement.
{"formula": "IrTaO4", "space_group": "I4_1md", "property": "large polarons", "method": {"name": "r²SCAN, by Fröhlich's model and Feynman's solution of it, from the band masses, the Born charges and the vibrations at Γ", "program": "dft", "known_error": "In our tests on six simple semiconductors and halides, the electrons' coupling lay within 20% of the value that follows from measurements in five (listed by Devreese, arXiv:cond-mat/0004497) and was half of it in CuCl (whose measured phonon we took from memory), and holes, edges of d or f bands and compounds of Pb, Bi or Po weren't tested."}, "notes": ["Spin–orbit coupling is left out. Where an edge is made of the levels of Ir or Ta, other than s levels, it can change that carrier's mass severalfold, and the other values change with the mass.", "Masses are in electron masses, at the polar phonons' energy from each band edge, and α is the Fröhlich coupling. The model leaves out short-range forces, which can trap a carrier whatever its α.", "Here k is in the reciprocal vectors of the cell that is given.", "The remaining notes are on the crystal's structure and ground state.", "In our tests on compounds of Rh, Ir, Pd, Pt or Au with oxygen or a halogen, the gap in r²SCAN was typically 30 to 50% narrower than HSE06's, which may itself be too wide.", "With spin–orbit coupling a gap in r²SCAN is usually too narrow, so it needn't be nearer the real one than the gap without."], "caution": "Some of these results are doubtful; see the notes after them.", "structure": {"cell": {"a": 6.756, "c": 5.97}, "sites": [["Ir", "4a", 0, 0, 0], ["Ta", "4a", 0, 0, 0.4809], ["O", "8b", 0, 0.1978, 0.7387], ["O", "8b", 0, 0.2054, 0.2591]], "relaxed_in": "r²SCAN", "starting_structure": "a calculated one from the Alexandria database"}, "values": {"electron_frohlich_coupling": 2.41, "electron_polaron_binding_meV": 124, "electron_polaron_mass_m_e": 4.2, "hole_frohlich_coupling": 1.65, "hole_polaron_binding_meV": 84, "hole_polaron_mass_m_e": 1.7, "mean_longitudinal_polar_phonon_meV": 50}, "ground_state": {"method": "r²SCAN", "program": "dft", "energy_above_hull_meV_per_atom": 95, "magnetic_order": "none"}, "notes_on_the_results": {"notes": ["ε∞ is 7.79 and ε₀ is 23.1, and 1/ε∞ − 1/ε₀, as a mean over directions, is 0.0847. The longitudinal polar modes that screen most lie between 22 and 98 meV. One mean stands for them only roughly.", "Electrons, at a point near k = (0.1, 0.08, 0.64): the conductivity mass is 2.5, and α uses ⟨√m⟩² = 2.7. Summed over the polar modes, α is 2.41, and with a mean phonon of 50 meV the length √(ħ/2mω) is 5.3 Å. The polaron is bound by 124 meV, and its mass is 4.2. So heavy a carrier, with so short a length, may really be a small polaron, which this model doesn't describe.", "Holes, at a point near k = (0, 0, 0.67): the conductivity mass is 1.3, and α uses ⟨√m⟩² = 1.3. Summed over the polar modes, α is 1.65, and with a mean phonon of 50 meV the length √(ħ/2mω) is 7.8 Å. The polaron is bound by 83.9 meV, and its mass is 1.7.", "With so narrow a calculated gap, ε∞ and a light band's mass can be far off, and the polarons' values with them."]}, "run_times": {"this_property": ["r²SCAN DFPT Γ-point phonons, permittivity and Born charges with their ground state (12 atoms, 192 k-points, further k-points of its own for the field's response): 47 s on 16 vCPUs (AMD EPYC).", "r²SCAN single point with band energies (12 atoms, 4×4×4 k-mesh, bands at 393 k-points): 15 s on 16 vCPUs (AMD EPYC).", "r²SCAN single point with band energies, 3 runs (12 atoms, 4×4×4 k-mesh): from 10 s (bands at 1 k-point) to 19 s (bands at 50 k-points) on 4 vCPUs (AMD EPYC), summing to 39 s.", "Together these used 19 vCPU-minutes."]}}